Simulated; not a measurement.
{"formula": "Al2TeSe2", "space_group": "I4_1md", "property": "point defect", "of": {"defect": "F on Te's site"}, "method": {"name": "DD-RSH-CAM supercell at one k-point, with the atoms held where r²SCAN+rVV10 left them after a search in PBEsol, and corrected for its size", "program": "VASP 6.6.1, with our DFT code for the band gap and the permittivities, and pydefect 0.10.1 for the correction", "known_error": "Seventeen donors' levels were 0.19 eV from measured ones on average, but the six deeper than 0.1 eV were 0.4 off and the worst 1.7."}, "notes": ["Charges from +1 to −3 were calculated, in a supercell of 50 atoms whose images lie 10.7 Å apart. There, at one mean-value k-point, away from Γ, VASP relaxed 18 defect structures with PBEsol, and then, with r²SCAN+rVV10, the best at each charge that the defect held. A relaxation stops, often at its first step in the second functional, once it is predicted to gain under 4 meV more in the first or 8 meV in the second, and that gain is counted. One that runs out of steps may have up to 50 meV left. The size correction (after Kumagai and Oba) uses a static permittivity of 6.8 to 8.1 by axis.", "Only the nearest neighbours are listed, so longer bonds may be left out.", "The remaining notes are on the crystal's structure and ground state.", "The gap in r²SCAN+rVV10 is typically 20 to 30% too narrow, by our tests.", "With spin–orbit coupling a gap in r²SCAN+rVV10 is usually too narrow, so it needn't be nearer the real one than the gap without."], "caution": "Some of these results are doubtful; see the notes after them.", "structure": {"cell": {"a": 7.27, "c": 10.669}, "sites": [["Al", "8b", 0, 0.2213, 0], ["Te", "4a", 0, 0, 0.6017], ["Se", "8b", 0, 0.25, 0.2249]], "relaxed_in": "r²SCAN+rVV10", "starting_structure": "a calculated one, made by putting other elements into a structure from the Materials Project or the Crystallography Open Database and relaxing it with the learned potential PET-OMat"}, "values": {"host_band_gap_eV": 3.78, "stable_charges": [1, 0, -1, -3], "transition_levels": [{"charges": "+1/0", "above_valence_band_eV": 1.85, "below_conduction_band_eV": 1.94}, {"charges": "0/-1", "above_valence_band_eV": 2.33, "below_conduction_band_eV": 1.46}, {"charges": "-1/-3", "above_valence_band_eV": 3.17, "below_conduction_band_eV": 0.62}]}, "ground_state": {"method": "r²SCAN+rVV10", "program": "our DFT code", "energy_above_hull_meV_per_atom": 0, "magnetic_order": "none"}, "notes_on_the_results": {"notes": ["VASP then ran DD-RSH-CAM on five of the defect's structures and on the perfect cell, with the atoms held. Those are the states that were stable in r²SCAN or might become so, and the hybrid hasn't tested any other charge. The valence-band top is the perfect cell's highest level, moved by r²SCAN's step from its k-point to the true top, and the gap of 3.8 eV is DD-RSH-CAM's by our DFT code. These values leave out spin–orbit coupling, which narrows the ground state's gap by 0.12 eV. DD-RSH-CAM's share of exact exchange falls from 100% at short range to 18% at long range, which is the inverse of the crystal's electronic permittivity, and is half way between at 0.4 Å.", "As the Fermi level rises through the gap, the defect's charge goes from +1 to 0, then −1, then −3. (+1/0) lies 1.85 eV above the valence-band top and 1.94 eV below the conduction-band bottom. (0/−1) lies 2.33 eV above the valence-band top and 1.46 eV below the conduction-band bottom. (−1/−3) lies 3.17 eV above the valence-band top and 0.62 eV below the conduction-band bottom. It takes more than one electron at once (negative U), and there the charge −2 lies 0.35 eV higher.", "Counting from the valence-band top, the study from r²SCAN+rVV10's energies, in HSE06's gap of 3.3 eV, has (+1/0) at 1.54 eV; (0/−1) at 1.94 eV; (−1/−3) at 2.87 eV. That puts (+1/0) 1.74 eV, (0/−1) 1.35 eV and (−1/−3) 0.42 eV below HSE06's conduction-band bottom.", "At a charge of +1, it has 2 Al at 1.89 Å, where Te had 2 Al at 2.57 Å, and lies 1.2 Å off the site. At a charge of 0, with one unpaired electron and 53% of the atoms' spin on one Al, it has 1 Al at 1.69 Å, where Te had 2 Al at 2.57 Å (of which 1 Al is now 2.90 Å away), and lies 1.1 Å off the site. At a charge of −1, it has 2 Al at 1.82 to 1.96 Å, where Te had 2 Al at 2.57 Å (of which 1 Al is now 3.66 Å away), and lies 1.8 Å off the site. At a charge of −3, it has 1 Al at 1.71 Å, where Te had 2 Al at 2.57 Å (of which 1 Al is now 3.23 Å away), and lies 1.6 Å off the site, and 2 Al atoms have moved 1.5 to 1.6 Å towards the defect's site.", "At a charge of 0, DD-RSH-CAM leaves a force of 1.2 eV/Å, net of any in the perfect cell, on an atom, so that state might gain up to some tenths of an eV by relaxing.", "At a charge of −3 at least one starting structure didn't settle, or rearranged the whole cell, and is left out."]}, "run_times": {"this_property": ["Our DFT code, r²SCAN DFPT permittivity and Born charges with their ground state (10 atoms, 75 k-points, further k-points of its own for the field's response): 16 s on 16 vCPUs (AMD EPYC).", "Our DFT code, RPA@r²SCAN dielectric matrix at one q-point with its ground state (10 atoms, 4 k-points, 1,176 empty bands, 150 eV screening cutoff): 37 s on 16 vCPUs (AMD EPYC).", "Our DFT code, DD-RSH-CAM single point (10 atoms, 75 k-points): 61 s on 16 vCPUs (Intel Xeon 6975P-C).", "Our DFT code, DD-RSH-CAM's screened stand-in single point with band energies (10 atoms, 75 k-points, bands at 2 k-points): 2.0 min on 16 vCPUs (Intel Xeon).", "Our DFT code, r²SCAN single point, 2 runs (10 atoms): 10 s (75 k-points) and 13 s (5×5×5 k-mesh) on 4 vCPUs (AMD EPYC).", "Our DFT code, r²SCAN single point with band energies, 2 runs (10 atoms, 75 k-points): 21 s (bands at 43 k-points) and 21 s (bands at 28 k-points) on 4 vCPUs (AMD EPYC).", "Our DFT code, HSE06 single point with band energies (10 atoms, 75 k-points, bands at 2 k-points): 1.7 min on 16 vCPUs (Intel Xeon).", "Our DFT code, r²SCAN single point with band energies (10 atoms, 75 k-points, bands at 4 k-points): 13 s on 4 vCPUs (Intel Xeon).", "Our DFT code, r²SCAN DFPT Γ-point phonons, permittivity and Born charges with their ground state (10 atoms, 75 k-points, further k-points of its own for the field's response): 65 s on 16 vCPUs (Intel Xeon).", "pydefect, finite-size charge corrections, 23 runs: 1 to 2 s each on 4 vCPUs (AMD EPYC), summing to 38 s.", "Its runs, timed or not, include those on the perfect crystal, and the semilocal search for the defect's structures."]}}